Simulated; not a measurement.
{"formula": "Ga7AlAs8", "space_group": "F-43m", "property": "Seebeck coefficient against doping and temperature", "of": {"carriers": "electrons"}, "method": {"name": "Boltzmann equation at a constant relaxation time, on r²SCAN's bands with spin–orbit coupling", "program": "The DFT code and BoltzTraP2 26.3.1", "known_error": "In our tests on 18 doped crystals with gaps under 1 eV in r²SCAN, it missed 76 measured coefficients by 24 μV/K in the median, and nine in ten by under 100."}, "notes": ["BoltzTraP2 interpolated the bands from 59 k-points that symmetry leaves distinct, and misses further points near the edges by about 1 meV.", "Each mass is that of one parabolic band with as many electrons and the same conductivity or Seebeck coefficient.", "While one sign of carrier conducts, the coefficient depends on how the relaxation time changes with energy, and not on its length. The second set of values has scattering in proportion to the density of states, which in doped crystals missed measurements by more, nearly always falling short, and sometimes had the wrong sign.", "Doping only moves the Fermi level in the static crystal's bands, which is crude at 10²¹ per cm³. Phonon drag and polarons are left out, and whether the crystal can be so doped or so heated isn't calculated."], "caution": "Some of these results are doubtful; see the notes after them.", "structure": {"cell": {"a": 11.337}, "sites": [["Ga", "4a", 0, 0, 0], ["Ga", "24g", 0.0002, 0.25, 0.25], ["Al", "4b", 0.5, 0.5, 0.5], ["As", "16e", 0.3751, 0.3751, 0.3751], ["As", "16e", 0.875, 0.875, 0.875]], "relaxed_in": "r²SCAN", "starting_structure": "an ordered model of a disordered alloy, made by putting other elements into a structure from the Materials Project or the Crystallography Open Database and relaxing it with the learned potential PET-OMat"}, "values": {"net_doping_per_cm3": [1e+18, 1e+19, 1e+20, 1e+21], "seebeck_coefficient_microvolt_per_K": {"300 K": [-156, -49, -69, null], "600 K": [-258, -135, -120, null], "900 K": [-378, -233, -167, null]}, "seebeck_coefficient_with_scattering_by_density_of_states_microvolt_per_K": {"300 K": [-107, 1, -12, null], "600 K": [-180, -25, 25, null], "900 K": [-248, -75, 27, null]}, "conductivity_over_relaxation_time_1e18_per_ohm_m_s": {"300 K": [0.39, 2.8, 15, null], "600 K": [0.33, 2.4, 14, null], "900 K": [0.24, 2.0, 13, null]}, "undoped_seebeck_coefficient_microvolt_per_K": {"600 K": -571, "900 K": -360}, "undoped_seebeck_coefficient_with_scattering_by_density_of_states_microvolt_per_K": {"600 K": -798, "900 K": -524}, "undoped_conductivity_over_relaxation_time_1e18_per_ohm_m_s": {"600 K": 0.00025, "900 K": 0.011}, "undoped_carriers_of_each_sign_per_cm3": {"600 K": 610000000000000.0, "900 K": 3.5e+16}, "fermi_level_above_the_conduction_band_bottom_eV": {"300 K": [0.04, 0.21, 0.41, null], "600 K": [-0.01, 0.17, 0.39, null], "900 K": [-0.1, 0.1, 0.35, null]}, "conductivity_mass_in_electron_masses": {"300 K": [0.073, 0.1, 0.19, null], "600 K": [0.086, 0.12, 0.2, null], "900 K": [0.12, 0.14, 0.21, null]}, "seebeck_mass_in_electron_masses": {"300 K": [0.065, 0.077, 0.51, null], "600 K": [0.078, 0.12, 0.48, null], "900 K": [0.14, 0.2, 0.51, null]}, "highest_power_factor_over_relaxation_time_1e10_W_per_m_K2_s": {"300 K": 7.1, "600 K": 24, "900 K": 54}, "doping_at_that_power_factor_per_cm3": {"300 K": 1e+20, "600 K": 3e+20, "900 K": 3e+20}, "seebeck_coefficient_at_that_power_factor_microvolt_per_K": {"300 K": -63, "600 K": -88, "900 K": -124}, "with_a_coefficient_of_at_least_100_microvolt_per_K": {"highest_power_factor_over_relaxation_time_1e10_W_per_m_K2_s": {"300 K": 0.96, "600 K": 23}, "doping_at_that_power_factor_per_cm3": {"300 K": 1e+18, "600 K": 2e+20}, "seebeck_coefficient_at_that_power_factor_microvolt_per_K": {"300 K": -136, "600 K": -100}}, "gap_of_these_bands_eV": 0.98}, "ground_state": {"method": "r²SCAN", "program": "dft", "energy_above_hull_meV_per_atom": 1, "magnetic_order": "none"}, "notes_on_the_results": {"notes": ["The bands have a gap of 0.98 eV, against a gap of 1.08 eV without spin–orbit coupling.", "Within 0.3 eV of their bottom, the conduction bands have minima at Γ (one valley) and at Γ (one valley, shared by 2 bands, 0.30 eV higher).", "The undoped values hang on the gap, and the coefficient above all on the assumption that electrons and holes have the same relaxation time. At 600 and 900 K they hold only for a perfect crystal, since a real one's defects can outnumber so few carriers. At 600 K the coefficient can be tens of μV/K off, since the sums count no state over 18 kT from the Fermi level. At 300 K the gap is too wide for the sums to give them.", "A null Seebeck coefficient at one doping is where the Fermi level would lie over 0.5 eV beyond the gap, which wasn't calculated.", "The highest power factor is sought among the dopings of 10¹⁷ to 10²¹ per cm³ that give the coefficient the carriers' own sign, and leave the Fermi level within 0.5 eV of the gap. At 600 and 900 K it is still rising at one of those limits. At 300 and 600 K its coefficient is under 100 μV/K in size, so the carriers' own conduction of heat would leave a poor thermoelectric.", "The remaining notes are on the crystal's structure and ground state.", "At its size, the gap in r²SCAN is typically 20 to 40% too narrow, by our tests, and can be under half the real one."]}, "run_times": {"this_property": ["r²SCAN+SOC single point with band energies, 4 runs (16 atoms, 3×3×3 k-mesh): from 13 s (bands at 7 k-points) to 44 s (bands at 40 k-points) on 16 vCPUs (AMD EPYC), summing to 1.8 min.", "BoltzTraP2, band interpolation and Boltzmann transport (16 atoms, 34 bands, 59 irreducible k-points): 8 s on 4 vCPUs (AMD EPYC).", "BoltzTraP2, band interpolation and search for valleys (16 atoms, 34 bands, 59 irreducible k-points): 8 s on 4 vCPUs (AMD EPYC).", "Together these used 29 vCPU-minutes."]}}